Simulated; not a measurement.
{"formula": "Ba2MnTaO6", "space_group": "I4/mmm", "property": "surface energy and band edges", "of": {"face": "(0 0 1)", "terminations": ["MnTaO4, with O at 1.97 Å beneath it as cut", "O, with 2 Ba at 0.18 Å beneath it as cut"]}, "method": {"name": "r²SCAN+U (U = 1.7 eV on Mn) on a slab, with HSE06 for the band edges that are marked so", "program": "dft", "known_error": "Magnets with a gap are untested, and on ten faces of other crystals ionisation energies were on average 0.8 eV too low in r²SCAN and 0.4 eV off in HSE06, and up to 1.7 and 1.1 too low. No slab in those tests had a U."}, "notes": ["The slab was started in the crystal's magnetic order, and no other was tried at the face.", "The band edges are the crystal's own, and leave out the face's states in the gap, which either side may hold.", "The moments are sizes, for each element's outermost atoms, however deep those lie. Each is within a sphere whose radius is about 0.4 of its atom's shortest bond, so a change in that bond at the face changes the value by that alone.", "The cut breaks 25.6 Ba–O (2.92 Å), 3.2 Mn–O (2.34 Å) and 3.2 Ta–O (1.97 Å) bonds per nm², for the two new faces together.", "The slab's two sides differ, so its energy and stress are their means, and any pair of numbers is in the order of the terminations.", "In the slab's middle, the orbitals that have a U started from the crystal's own filling. Near its faces they went on from a thinner slab's, which had started from that too. The free atoms were slightly shaken. The outer ions' other fillings weren't searched, and one may lie lower.", "The slab is bare and stoichiometric. A learned potential (PET-OMat) chose its cut and starting positions, from which r²SCAN+U relaxed it, with its middle held. A reconstruction may have been missed.", "The values leave out spin–orbit coupling.", "The remaining notes are on the crystal's structure and ground state.", "In our tests on oxides, the gap in r²SCAN with a U missed measured ones by 0.5 eV on average, and was about as often too wide as too narrow.", "r²SCAN+U can choose the wrong magnetic order, or give one to a crystal that really has none."], "caution": "Some of these results are doubtful; see the notes after them.", "values": {"mean_surface_energy_J_per_m2": 1.14, "ionisation_energy_eV": [5.62, 3.17], "electron_affinity_eV": [4.59, 2.14], "ionisation_energy_hse06_eV": [6.37, 3.92], "electron_affinity_hse06_eV": [3.83, 1.38], "filled_surface_states_above_valence_top_eV": 0.49, "mean_tensile_surface_stress_averaged_over_directions_N_per_m": 2.2, "outer_atoms_move_out_from_slab_middle_A": [{"O": -0.06, "Ta": -0.15, "Mn": -0.06}, {"O": -0.08}], "moment_within_spheres_of_topmost_atoms_μB": [{"Mn": 3.39}, {"Mn": 3.3}], "their_moment_within_spheres_in_the_crystal_μB": [{"Mn": 3.34}, {"Mn": 3.34}]}, "structure": {"cell": {"a": 5.592, "c": 8.615}, "sites": [["Ba", "4d", 0, 0.5, 0.25], ["Mn", "2a", 0, 0, 0], ["Ta", "2b", 0, 0, 0.5], ["O", "4e", 0, 0, 0.2712], ["O", "8h", 0.2462, 0.2462, 0]], "relaxed_in": "r²SCAN+U (U = 1.7 eV on Mn)", "starting_structure": "a calculated one from the Materials Project", "slab": {"atoms": 100, "thickness_A": 21.5, "surface_cell": {"a": 7.91, "b": 7.91, "gamma": 90.0}}}, "ground_state": {"method": "r²SCAN+U", "program": "dft", "energy_above_hull_meV_per_atom": 2, "magnetic_order": "antiferromagnetic"}, "notes_on_the_results": {"notes": ["In HSE06 the crystal and the slab may have their open shells in different states, so its band edges are less sure.", "Another cut of this face gives 1.11 J/m².", "The remaining notes are on the crystal's structure and ground state.", "In rougher runs, whose k-points may differ, another magnetic order lies only 1.7 meV per Mn above the one that is given, and has a gap in r²SCAN+U that is about 0.8 eV wider."]}, "run_times": {"this_property": ["The learned potential PET-OMat, first guess at the structure, which DFT may not use (20 atoms): 18 s on 4 vCPUs (Intel Xeon).", "The learned potential PET-OMat, screening and relaxations of candidate slabs, 5 runs: from 48 s (at most 96 atoms, 1 face) to 5.9 min (at most 200 atoms, 4 faces) on 16 vCPUs, summing to 13 min.", "r²SCAN+U single point, 17 runs (spin-polarised): from 12 s (20 atoms, 5×5×5 k-mesh) to 6.7 min (60 atoms, 25 k-points, cell with vacuum) on 16 vCPUs, summing to 32 min.", "r²SCAN+U single point, 3 runs (20 atoms, spin-polarised): from 28 s (54 k-points) to 39 s (72 k-points) on 4 vCPUs (Intel Xeon), summing to 1.7 min.", "r²SCAN+U relaxation in a fixed cell, 14 runs (spin-polarised): from 36 s (20 atoms, 4×4×4 k-mesh, 5 steps) to 7.1 min (100 atoms, 12 k-points, cell with vacuum, 8 steps) on 16 vCPUs, summing to 33 min.", "r²SCAN+U single point with band energies, 4 runs (spin-polarised, cell with vacuum): from 4.4 min (60 atoms, 25 k-points, bands at 38 k-points) to 7.8 min (100 atoms, 16 k-points, bands at 20 k-points) on 16 vCPUs, summing to 25 min.", "r²SCAN+U single point with band energies (20 atoms, 32 k-points, bands at 1 k-point, spin-polarised): 17 s on 4 vCPUs (AMD EPYC).", "HSE06 single point (20 atoms, 32 k-points, spin-polarised): 24 s on 16 vCPUs (AMD EPYC).", "HSE06 single point (60 atoms, 9 k-points, spin-polarised, cell with vacuum): 2.0 h on 32 vCPUs (AMD EPYC).", "HSE06 single point (40 atoms, 9 k-points, spin-polarised, cell with vacuum): 59 min on 16 vCPUs (AMD EPYC).", "HSE06 single point, unfinished, 2 runs (60 atoms, spin-polarised, cell with vacuum): 5.0 h (6 k-points) and 20 h (4 k-points) on 16 vCPUs (AMD EPYC).", "Together these used 506 vCPU-hours.", "These runs were for 4 cuts of its faces together."]}}